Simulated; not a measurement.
{"formula": "BaHgNpBr6", "space_group": "P312", "property": "orbital make-up of the electronic states", "method": {"name": "r²SCAN+rVV10, with Löwdin's projections of the states", "program": "our DFT code", "known_error": "In our tests on 61 crystals, our DFT code and VASP agreed within 0.05 eV on a centre and 1 point on a share nine times in ten, but another choice of orbitals often changes a share by 10 to 60% of itself, and typically moves a centre by 0.1 eV, or by 0.3 for an early metal's d and 0.7 for a metal's p."}, "notes": ["Our DFT code projects the states on free atoms' orbitals, made orthogonal by Löwdin's method, and our own script averages over energy, so counts and shares are approximate.", "A shell's centre is the mean energy of the middle 80% of its filled states, over all its element's atoms, and its marks are the means around their 10% and 90% points. Its count includes its share of the bonds, so a formally empty shell has one too.", "Energies are from the valence-band top, and states are counted down to −12 eV, or −17 for Ba 5p, Hg 5d, Np 6d and Br 4p. A shell may have gaps between its marks, so its centre is a mean and needn't be a level. Weight in a distant band can pull a mark far out, and the centre too.", "In reality the 5f states of Np are much changed by spin–orbit coupling and by correlation, which are left out, so their figures are only a rough guide.", "The shares of the highest filled and the lowest empty state are means over any states that are degenerate with them. Those within 0.3 eV can differ, since a flatter band nearby can outweigh that state.", "The empty d shell of Ba is projected on for the shares, and not for the counts.", "The d shells of Ba and Np are wide enough to take in part of the neighbours' states, so their weight in the filled states can be too high.", "These states are calculated without spin–orbit coupling, which would split Ba 5p, Br 4p and Hg 5d.", "The remaining notes are on the crystal's structure and ground state.", "A partly filled 5f shell has several states in r²SCAN, and a calculation can end in one that is up to 0.1 eV per atom above the lowest, with another gap and another ranking of the magnetic orders.", "The ground state's moments on neptunium are the spins alone, without the orbital moments that spin–orbit coupling brings. The real moments on neptunium, and their order, may be quite different, or they may vanish.", "r²SCAN puts the filled 5f levels of neptunium too high and the empty ones too low, so the real gap may be much wider than r²SCAN's, as it was by 1.5 to 2 eV in our tests of three dioxides.", "r²SCAN+rVV10 can choose the wrong magnetic order, or give one to a crystal that really has none."], "caution": "Some of these results are doubtful; see the notes after them.", "structure": {"cell": {"a": 7.995, "c": 6.73}, "sites": [["Ba", "1a", 0, 0, 0], ["Hg", "1d", "1/3", "2/3", 0.5], ["Np", "1e", "2/3", "1/3", 0], ["Br", "6l", 0.3751, 0.061, 0.7601]], "relaxed_in": "r²SCAN+rVV10", "starting_structure": "a calculated one from the Alexandria database"}, "values": {"filled_shells": {"Ba 5p": {"electrons_per_atom": 6.0, "centre_eV": -12.87, "lower_mark_eV": -13.5, "upper_mark_eV": -12.8}, "Hg 5d": {"electrons_per_atom": 10.0, "centre_eV": -4.42, "lower_mark_eV": -4.5, "upper_mark_eV": -4.1}, "Np 6d": {"electrons_per_atom": 2.2, "centre_eV": null, "lower_mark_eV": null, "upper_mark_eV": -2.8}, "Np 5f": {"electrons_per_atom": 3.9, "centre_eV": -1.64, "lower_mark_eV": -2.7, "upper_mark_eV": -1.1}, "Br 4p": {"electrons_per_atom": 5.4, "centre_eV": -2.8, "lower_mark_eV": -3.8, "upper_mark_eV": -2.0}}, "shares_within_0.3_eV_of_the_valence_band_top_percent": {"Br 4p": 18, "Np 5f": 8, "Np 6d": 2, "Ba 5d": 1, "the rest": 71}, "shares_within_0.3_eV_of_the_conduction_band_bottom_percent": {"Np 5f": 82, "Br 4p": 14, "Ba 5d": 1, "the rest": 3}, "shares_of_the_highest_filled_state_percent": {"Br 4p": 27, "Np 5f": 6, "the rest": 67}, "shares_of_the_lowest_empty_state_percent": {"Np 5f": 85, "Br 4p": 11, "Ba 5d": 1, "the rest": 2}, "other_spins_edge_below_the_valence_band_top_eV": 0.09, "other_spins_edge_above_the_conduction_band_bottom_eV": 0.68, "top_and_bottom_have_opposite_spins": true}, "ground_state": {"method": "r²SCAN+rVV10", "program": "our DFT code", "energy_above_hull_meV_per_atom": 191, "magnetic_order": "ferromagnetic", "kind_of_order_is_decided_in_this_method": false}, "notes_on_the_results": {"notes": ["Part of Np 6d lies far down, among the s bands, which pull its lower mark down to −15.1 eV, and can pull its centre too, which comes out at −5.07 eV, so neither is given as a value.", "The highest energy at which Ba 5p holds most of the states is −12.80 eV, and the next band begins 8.20 eV above that.", "The rest of the states lies in shells that aren't named, such as most elements' outer s, or in no orbital, as between the atoms. At the valence-band top it is so large that the named shells are a poor description. Most metals' empty p shells aren't projected on, so their neighbours' counts and shares take in part of that weight.", "The remaining notes are on the crystal's structure and ground state.", "The crystal's relaxation moved far from the starting structure.", "The crystal's strongest bonds, judged by their lengths, formed layers before its relaxation, and now form a three-dimensional network.", "The magnetic order is undecided, since the lowest states are too close to rank with confidence.", "The gap depends on the order: in r²SCAN+rVV10 and on the same k-points, another state, with opposed spins and no net moment, has a gap that is 0.08 eV wider."]}, "run_times": {"this_property": ["Our DFT code, r²SCAN+rVV10 single point with density of states, 2 runs (9 atoms, 5×5×5 k-mesh, 576-point k-mesh for the density of states, spin-polarised): 1.7 min each on 16 vCPUs (Intel Xeon).", "Of these, the runs added for the analysis of the shells (methods run: r²SCAN+rVV10) used 27 vCPU-minutes.", "Of these, the runs added for the analysis of the band edges (methods run: r²SCAN+rVV10) used 27 vCPU-minutes.", "A calculation may also rest on runs that weren't added for it."]}}